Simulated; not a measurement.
{"formula": "BaLaNiNbO6", "space_group": "P1", "property": "effective masses", "method": {"name": "r²SCAN+U without spin–orbit coupling or phonons, as the bare bands' conductivity masses, averaged over each edge's carriers at 300 K", "program": "The DFT code and BoltzTraP2 26.3.1"}, "notes": ["A carrier's mass is the harmonic mean over directions.", "The distance to the next band is the least at one k-point, among the states within 0.1 eV of the edge.", "The moments are held in their order, which a real crystal may have lost at 300 K. Another order, even of nearly the same energy, can halve or double a heavy mass.", "These masses can depend strongly on the U, and with the same U two codes differed by a quarter in one of our tests. Real carriers in such a crystal may hop as small polarons, which are left out.", "The remaining notes are on the crystal's structure and ground state.", "In our tests on oxides of divalent Mn or Ni, the gap in r²SCAN with a U was mostly too narrow, by up to 1.8 eV.", "r²SCAN+U can choose the wrong magnetic order, or give one to a crystal that really has none."], "caution": "Some of these results are doubtful; see the notes after them.", "structure": {"cell": {"a": 5.667, "b": 5.668, "c": 5.694, "alpha": 119.7, "beta": 119.65, "gamma": 90.23}, "sites": [["Ba", "1a", 0, 0, 0], ["La", "1a", 0.4906, 0.5101, 0.9978], ["Ni", "1a", 0.7501, 0.2487, 0.4991], ["Nb", "1a", 0.2512, 0.7495, 0.4993], ["O", "1a", 0.0402, 0.5143, 0.0107], ["O", "1a", 0.066, 0.0486, 0.5304], ["O", "1a", 0.4665, 0.4753, 0.5333], ["O", "1a", 0.4795, 0.9612, 0.9874], ["O", "1a", 0.5354, 0.9542, 0.503], ["O", "1a", 0.9249, 0.5177, 0.4293]], "relaxed_in": "r²SCAN+U (U = 2.4 eV on Ni)", "starting_structure": "a calculated one from the Alexandria database"}, "values": {"electron_mass_mₑ": 4.6, "electron_masses_by_direction_mₑ": {"at 5° from a": 2.3, "at 6° from b": 6.5, "at 3° from the normal to the ab plane": 16}, "electron_density_of_states_mass_mₑ": 5.3, "effective_density_of_conduction_states_at_300_K_per_cm3": 3e+20, "distance_to_the_next_conduction_band_of_its_spin_eV": 0.05, "hole_mass_mₑ": 4.3, "hole_masses_by_direction_mₑ": {"at 21° from [01−1]": 3.3, "at 23° from the normal to the ab plane": 4.4, "at 21° from the normal to the bc plane": 5.9}, "hole_density_of_states_mass_mₑ": 9.7, "effective_density_of_valence_states_at_300_K_per_cm3": 7.6e+20, "distance_to_the_next_valence_band_of_its_spin_eV": 0.04}, "ground_state": {"method": "r²SCAN+U", "program": "dft", "energy_above_hull_meV_per_atom": 30, "magnetic_order": "antiferromagnetic"}, "notes_on_the_results": {"notes": ["The magnetic cell is twice as large as the crystal's primitive cell. That folds the bands, so the next band can be the same one, brought from another wavevector."], "on_the_method": {"known_error": "We have no test on magnets or on bands as narrow as its electrons' and holes', whose masses depend strongly on the functional and the U, and whose real carriers often hop as small polarons."}}, "run_times": {"this_property": ["r²SCAN+U single point with band energies, 5 runs (20 atoms, 180 k-points, spin-polarised): from 91 s (bands at 122 k-points) to 2.4 min (bands at 273 k-points) on 16 vCPUs (AMD EPYC), summing to 10 min.", "BoltzTraP2, band interpolation and Boltzmann transport (20 atoms, 22 bands, 663 irreducible k-points): 33 s on 4 vCPUs (AMD EPYC).", "Together these used 2.7 vCPU-hours."]}}